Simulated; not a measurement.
{"formula": "CaMgCd4", "space_group": "C2/m", "property": "Bader charges", "method": {"name": "r²SCAN, with Bader's analysis of the density", "program": "our DFT code", "known_error": "In our tests on over 100 crystals, our DFT code's and VASP's mean charges of an element differed by 0.01 e in the median, and by about 0.3 e at most, in perchlorates, where our DFT code's match a calculation with all the electrons."}, "notes": ["A Bader charge is not an oxidation state: in a salt it's usually smaller, and in an alloy it also counts how the atoms share the space.", "Our own script averages the atoms' charges, and gives any maximum of the density on a bond between two like atoms of a non-metal or metalloid to those atoms.", "Electrons between the atoms, as in an electride, count as an atom's unless the density has a maximum there."], "values": {"mean_charges_e": {"Ca": 1.36, "Mg": 1.4, "Cd": -0.69}, "mean_basin_volumes_Å3": {"Ca": 15.2, "Mg": 8.9, "Cd": 29.6}}, "structure": {"cell": {"a": 8.472, "b": 4.889, "c": 6.876, "beta": 90.18}, "sites": [["Ca", "2a", 0, 0, 0], ["Mg", "2c", 0, 0, 0.5], ["Cd", "4i", 0.3331, 0, 0.7326], ["Cd", "4i", 0.3338, 0, 0.2674]], "relaxed_in": "r²SCAN", "starting_structure": "a calculated one from the Alexandria database"}, "ground_state": {"method": "r²SCAN", "program": "our DFT code", "energy_above_hull_meV_per_atom": 23, "magnetic_order": "none"}, "notes_on_the_results": {"notes": ["The remaining notes are on the crystal's structure and ground state.", "The crystal's structure is within 0.1 Å of space group P6/mmm."]}, "run_times": {"this_property": ["Our DFT code, r²SCAN single point with Bader charges (6 atoms, 600 k-points): 33 s on 4 vCPUs (Intel Xeon)."]}}